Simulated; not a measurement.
{"formula": "Zr4CuN2", "space_group": "Cmcm", "property": "optical response and colour of a metal", "method": {"name": "r²SCAN", "program": "dft", "known_error": "In our tests on 21 metals, its reflectance near 633 nm missed the measured one by 4 percentage points in the median, but by 19 to 28 in copper, TiN and AuAl₂, and in an earlier test by 38 in VN."}, "notes": ["The spectrum is that of independent particles, without local fields or spin–orbit coupling. The free electrons' damping isn't calculated, but taken as 0.1 eV. The transitions between bands are smeared by 0.1 eV, and their lifetimes, which would smooth peaks and dips, are left out.", "A reflectance is a flat surface's at normal incidence, and the colour is that of its mirror reflection in daylight. They and ε are means over polarisations. The film is free-standing and has that mean ε, and the sunlight is AM1.5G. The sphere is far smaller than the wavelength, and a value for a range is a mean over photon energy.", "The lowest plasmon is taken as the first energy at which ε₁ rises through zero with an ε₂ under 2, or under 5 if that zero is sharp. The strongest peak of energy loss can lie far higher. Over 8 eV ε₁ often grazes zero, so the plasmon can be many eV wide, and another zero could have counted. Its energy hasn't been tested against measurement."], "structure": {"cell": {"a": 3.317, "b": 11.075, "c": 11.663}, "sites": [["Zr", "4a", 0, 0, 0], ["Zr", "4c", 0, 0.4291, 0.25], ["Zr", "8f", 0, 0.2622, 0.6077], ["Cu", "4c", 0, 0.1167, 0.25], ["N", "8f", 0, 0.3672, 0.0615]], "relaxed_in": "r²SCAN", "starting_structure": "a calculated one from the Alexandria database"}, "values": {"unscreened_plasma_energy_of_free_electrons_eV": 2.97, "least_unscreened_plasma_energy_over_polarisations_eV": 2.35, "polarisation_of_plasmon_and_onset": "along a", "lowest_plasmon_eV": 15.93, "interband_onset_eV": null, "reflectance_percent": {"450 nm": 45, "550 nm": 51, "633 nm": 51, "650 nm": 51}, "permittivity_at_633_nm": {"ε1": 2.3, "ε2": 18}, "interband_ε2": {"0.5 eV": 44, "0.75 eV": 37, "1 eV": 30, "1.25 eV": 27, "1.5 eV": 22, "2 eV": 18, "3 eV": 11, "5 eV": 8.1}, "colour_CIELAB": {"L*": 76, "a*": -2, "b*": 5, "C*": 6}, "sunlight_absorbed_by_an_opaque_piece_percent": 47, "daylight_through_a_10_nm_film_percent": 27, "width_of_hyperbolic_range_eV": 0.0, "absorption_of_a_small_sphere_in_water_um2_per_um3": {"400 to 700 nm": 17, "700 to 1350 nm": 5.5}, "mean_interband_ε2_from_800_to_2500_nm": 31}, "ground_state": {"method": "r²SCAN", "program": "dft", "energy_above_hull_meV_per_atom": 0, "magnetic_order": "none"}, "notes_on_the_results": {"notes": ["The free electrons' plasma energy is 2.97 eV (3.6 along a, 2.9 along b and 2.3 along c). The plasmon is given for light polarised along a, where the crystal conducts best. That polarisation's ε₁ first rises through zero at 0.66 eV, but with an ε₂ of 38 that is too damped to count as a plasmon. The lowest zero that is sharp, or has little loss, is the plasmon at 15.93 eV.", "For light polarised along a, the ε₂ of the transitions between bands is already over 1 at 0.3 eV, the lowest energy that is looked at, so no onset is given. A clear window, in which it stays under 1 just above the plasmon, is looked for only where the plasmon lies under 5 eV.", "At 633 nm, by axis, ε is −2.0 + 20i along a, 2.7 + 18i along b and 6.2 + 17i along c. Depending on the polarisation, it reflects 56% along a, 50% along b and 46% along c, a contrast of 10 points.", "The absorption of a small sphere of it in water has no strong, clear peak between 0.5 and 5 eV, but rises to 46 μm² per μm³ by 5 eV. The sphere's plasmon needs ε₁ near −3.5 and a small ε₂.", "From 1.27 eV to 3.26 eV, ε₁ is negative for one polarisation and positive for another, and that is the widest of several such stretches. But to count as hyperbolic it has to be larger in size than ε₂ in both, and no such range is 0.05 eV wide. Within that stretch it comes nearest at 2.36 eV, where ε is −3.7 + 15i along a, −1.5 + 15i along b and 5.8 + 17i along c."]}, "run_times": {"this_property": ["r²SCAN single point with independent-particle optics (14 atoms, 324 k-points, 184 bands, k·p interpolation between the k-points): 4.3 min on 4 vCPUs (AMD EPYC)."]}}